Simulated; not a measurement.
{"formula": "InGa3P4", "space_group": "P-43m", "property": "point defect", "of": {"defect": "In on Ga's site"}, "method": {"name": "r²SCAN supercell at one k-point, searched from several starting structures in PBEsol, corrected for its size, and set against HSE06's band edges", "program": "VASP 6.6.1, with our DFT code for the band edges and the permittivity, and pydefect 0.10.1 for the correction", "known_error": "This sort of defect wasn't checked systematically, but donors' levels deeper than 0.1 eV were 0.4 eV from measured ones on average, and anion vacancies' 0.6 eV; formation energies were 0.5 eV off for Schottky and Frenkel pairs, nearly all in halides, and a like calculation of neutral oxygen vacancies was 0.8 eV off."}, "notes": ["Charges from +2 to −2 were calculated, in a supercell of 48 atoms whose images lie 9.6 Å apart. There, at one mean-value k-point, away from Γ, VASP relaxed twelve defect structures with PBEsol, and then, with r²SCAN, the best at each charge that the defect held. A relaxation stops, often at its first step in the second functional, once it is predicted to gain under 4 meV more in the first or 8 meV in the second, and that gain is counted. One that runs out of steps may have up to 50 meV left. The size correction (after Kumagai and Oba) uses a static permittivity of 11.9.", "An electron that might trap itself beside it wasn't sought. Only the nearest neighbours are listed, so longer bonds may be left out.", "The remaining notes are on the crystal's structure and ground state.", "The gap in r²SCAN is typically 20 to 30% too narrow, by our tests."], "caution": "Some of these results are doubtful; see the notes after them.", "structure": {"cell": {"a": 5.566}, "sites": [["In", "1a", 0, 0, 0], ["Ga", "3c", 0, 0.5, 0.5], ["P", "4e", 0.2602, 0.2602, 0.2602]], "relaxed_in": "r²SCAN", "starting_structure": "an ordered model of a disordered alloy, made by putting other elements into a structure from the Materials Project or the Crystallography Open Database and relaxing it with the learned potential PET-OMat"}, "values": {"host_band_gap_eV": 2.04, "stable_charges": [0], "transition_levels": [], "formation_energy_with_fermi_level_at_valence_band_top_eV": {"0": 0.05}, "formation_energy_with_fermi_level_in_mid_gap_eV": 0.05, "growth_for_these_energies": {"favours_the_defect": "most", "chemical_potentials_from_elements_at_0_K_eV": {"In": 0.0, "Ga": -0.3}, "in_equilibrium_with": ["the phases into which the crystal would decompose, in its place", "solid InP from the Materials Project"]}}, "ground_state": {"method": "r²SCAN", "program": "our DFT code", "energy_above_hull_meV_per_atom": 25, "magnetic_order": "none"}, "repeats": [{"of": "the study of a defect", "report": ["With r²SCAN, our DFT code recomputed the charge states that are stable or nearly so, on VASP's structures, with its own PAW files and elemental energies. The conditions of growth, the permittivity and HSE06's shift of the band edges weren't recomputed. Our DFT code's orbitals weren't examined, so VASP's runs decide which states count, and which of them move with a band edge. VASP's values are in brackets. Counting from the valence-band top, it has no level in the gap. The defect's formation energy in mid-gap is 0.05 eV (0.05 eV).", "VASP finds no donor level, and the states that our DFT code repeated give none. VASP finds no acceptor level, and the states that our DFT code repeated give none."], "run_times": {"this_calculation": ["Our DFT code, r²SCAN single point, 2 runs (48 atoms, 1 k-point): 13 to 14 s each on 4 vCPUs (AMD EPYC).", "Our DFT code, r²SCAN single point with band energies (8 atoms, 108 k-points, bands at 26 k-points): 8 s on 4 vCPUs (AMD EPYC).", "Together these used 2.3 vCPU-minutes."]}}], "notes_on_the_results": {"notes": ["Aligned by the mean electrostatic potential, HSE06's valence-band top lies 0.25 eV below r²SCAN's, and its conduction-band bottom 0.20 eV above r²SCAN's, whose gap is 1.59 eV with the supercell's settings. Unless it is said below, a deep level stays put while those edges move, so its depth changes by that edge's shift.", "The defect is neutral at every Fermi level, with no level in the gap.", "At a charge of 0, it has 4 P at 2.53 Å, where Ga had 4 P at 2.38 Å.", "These energies put the crystal 25 meV per atom above its competing phases of other formulas, which is within the functional's error, so it is taken as level with them, which narrows the chemical potentials' range or fixes them.", "With the Fermi level at the valence-band top, the formation energy is 2.25 eV at a charge of +2. By these runs that charge is never stable, and in a larger cell the defect may not keep it."]}, "run_times": {"this_property": ["Our DFT code, r²SCAN single point (8 atoms, 54 k-points): 6 s on 4 vCPUs (AMD EPYC).", "Our DFT code, HSE06 single point with band energies (8 atoms, 54 k-points, bands at 1 k-point): 13 s on 16 vCPUs (AMD EPYC).", "Our DFT code, r²SCAN single point with band energies (8 atoms, 108 k-points, bands at 4 k-points): 6 s on 4 vCPUs (AMD EPYC).", "Our DFT code, r²SCAN DFPT Γ-point phonons, permittivity and Born charges with their ground state (8 atoms, 5×5×5 k-mesh, 7×7×7 k-mesh for the density and further k-points of its own for the field's response): 20 s on 16 vCPUs (AMD EPYC).", "pydefect, finite-size charge corrections, 12 runs: 2 to 3 s each on 4 vCPUs, summing to 25 s.", "Its runs, timed or not, include those on the perfect crystal, and any on an element, but not those behind its hull of competing phases."]}}